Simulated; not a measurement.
{"material": "AlN with Mg on 16.7% of the cation sites and Ti on 16.7% of the cation sites, as a (0001) film at +1% biaxial strain", "series": ["AlN with n Mg on cation sites and n Ti on cation sites, in a cell of 48 formula units, as a film at +1% strain: the number n changes", "AlN with 8 Mg on cation sites and 8 Ti on cation sites, in a cell of 48 formula units, as a film: the strain changes", "AlN with 8 X on cation sites and 8 Ti on cation sites, in a cell of 48 formula units, as a film at +1% strain: the element X changes", "AlN with 8 Mg on cation sites and 8 X on cation sites, in a cell of 48 formula units, as a film at +1% strain: the element X changes"], "method": "Plane-wave PAW DFT in our DFT code, with static nuclei, in a neutral periodic cell of 48 formula units, Al32Mg8Ti8N48. Structures were searched with the learned potential PET-MAD, which also proposed the steps, and relaxed on r²SCAN+rVV10's forces at the k-point (¼, ¼, ¼). Values in r²SCAN, PBEsol and LDA are each relaxed again in that functional, on its own lattice, and HSE06's are single points on the r²SCAN+rVV10 structures. Energies, gaps and charges are taken on four k-points that include Γ, after a search for lower electronic states, which also tries spin in the main method, and in the others if the gap is narrow. A gap is between the last filled and the first empty level there, a defect's included. The smooth cutoff is centred at 570 eV, or 510 eV in HSE06. The film is a bulk cell with no surfaces, whose plane is held at this strain from the same composition's stress-free wurtzite phase (positive is tensile). Its height is free. The cations are in one fixed quasi-random arrangement. Coordinations are Hoppe's effective ones, with their weighted bond lengths. The layered structure is the wurtzite's own cell, relaxed with each column's mean buckling held at zero, so it needn't be a minimum. Two cells' levels are lined up by the mean electrostatic potential at their N atoms. There is no vibrational, surface or interface energy.", "known_errors": ["The checks against measurements give mean differences, for r²SCAN+rVV10 unless another method is named. Our marks were set beforehand. A value's is in brackets, and changes between compositions or stresses have to be within 50% of their size, with 80% going the right way.", "The lattice constant a, against AlScN and GaScN films: 0.8% off on 13 values (mark 1%); the changes are 31% off; 9 of 9 go the right way. This met our marks.", "The ratio c/a, against AlScN, AlBN, GaScN and ZnMgO films: 0.9% off on 20 values (mark 1.5%); the changes are 33% off; 12 of 12 go the right way. This met our marks.", "The HSE06 gap, against AlScN, AlBN, AlYN and ZnMgO films: 12% off on 13 values (mark 10%); the changes are 39% off; 7 of 8 go the right way. This missed our marks.", "The dopant's share past which rock salt is lower than wurtzite, against where it first appears in films: 33% off on 4 values (mark 25%). This missed our marks. It's 49% against 35 to 40% in AlScN, 37% against 58% in ZnMgO, and 19% against 30% in AlCrN.", "Other dopants weren't checked, nor the effects of vacancies or strain.", "VASP's r²SCAN+rVV10 differs by 1% on 7 energies (of 339 meV per formula unit on average).", "In undoped crystals, on 33 energies (of 350 meV per formula unit on average), the differences from the RPA are 3% for r²SCAN+rVV10, 5% for r²SCAN, 9% for PBEsol, 6% for LDA and 4% for HSE06.", "A doped cell's stress-free phases are searched twice, the second time harder. So a lower form may remain.", "Another quasi-random arrangement of the dopants changed 36 energies between phases by 5% on average, and 27 meV per formula unit at most."], "energy_over_the_wurtzite_phase_meV_per_formula_unit": {"layered hexagonal (held flat)": {"r²SCAN+rVV10": 185.0, "r²SCAN": 194.8, "PBEsol": 154.7, "LDA": 146.2, "HSE06": 186.7, "methods_agree_on_the_sign": "yes"}}, "lowest_of_these": {"r²SCAN+rVV10": "wurtzite", "r²SCAN": "wurtzite", "PBEsol": "wurtzite", "LDA": "wurtzite", "HSE06": "wurtzite"}, "changes": {"from": "AlN with Mg on 16.7% of the cation sites and Ti on 16.7% of the cation sites, as a (0001) film at 0% biaxial strain", "the layered hexagonal (held flat) phase's energy over the wurtzite phase's, in meV per formula unit": {"r²SCAN+rVV10": -67.8, "r²SCAN": -66.9, "PBEsol": -65.1, "LDA": -67.6, "HSE06": -66.6, "methods_agree_on_the_sign": "yes"}, "the wurtzite phase's gap, in eV": {"r²SCAN+rVV10": 0.0, "r²SCAN": 0.01, "PBEsol": 0.01, "LDA": 0.0, "HSE06": 0.01, "methods_agree_on_the_sign": "too close to tell"}, "the wurtzite phase's last filled and first empty levels, in eV": {"HSE06": [0.02, 0.03]}}, "phases": {"wurtzite": {"search": "PET-MAD relaxed 17 starts, of which 17 kept this phase, and r²SCAN+rVV10 refined 1.", "r²SCAN+rVV10": {"a_A": 3.217, "c_A": 4.956, "c_over_a": 1.54, "mean_u": 0.391, "least_and_most_buckling_of_a_column_A": [0.39, 0.63], "volume_per_cation_site_A3": 22.22, "by_element": {"Al": {"coordination": 3.9, "bond_A": 1.901, "bader_charge_e": 2.5}, "Mg": {"coordination": 3.9, "bond_A": 2.059, "bader_charge_e": 1.7}, "Ti": {"coordination": 3.9, "bond_A": 1.926, "bader_charge_e": 2.04}, "N": {"coordination": 3.8, "bond_A": 1.923, "bader_charge_e": -2.29}}, "mean_stress_in_the_plane_GPa": 3.4}, "r²SCAN": {"a_A": 3.221, "c_A": 4.968}, "PBEsol": {"a_A": 3.225, "c_A": 4.952}, "LDA": {"a_A": 3.2, "c_A": 4.903}, "gap_eV": {"r²SCAN+rVV10": 1.82, "r²SCAN": 1.83, "PBEsol": 1.57, "LDA": 1.54, "HSE06": 2.75}}, "layered hexagonal (held flat)": {"r²SCAN+rVV10": {"a_A": 3.217, "c_A": 4.361, "c_over_a": 1.355, "mean_u": 0.5, "least_and_most_buckling_of_a_column_A": [0.0, 0.0], "volume_per_cation_site_A3": 19.55, "by_element": {"Al": {"coordination": 3.8, "bond_A": 1.869, "bader_charge_e": 2.52}, "Mg": {"coordination": 4.3, "bond_A": 2.005, "bader_charge_e": 1.7}, "Ti": {"coordination": 4.2, "bond_A": 1.921, "bader_charge_e": 2.04}, "N": {"coordination": 3.9, "bond_A": 1.895, "bader_charge_e": -2.31}}, "mean_stress_in_the_plane_GPa": -22.9}, "r²SCAN": {"a_A": 3.221, "c_A": 4.374}, "PBEsol": {"a_A": 3.225, "c_A": 4.355}, "LDA": {"a_A": 3.2, "c_A": 4.307}, "gap_eV": {"r²SCAN+rVV10": 0.64, "r²SCAN": 0.65, "PBEsol": 0.39, "LDA": 0.33, "HSE06": 1.45}, "last_filled_and_first_empty_levels'_shifts_from_the_wurtzite_phase_eV": {"HSE06": [0.76, -0.53]}}}, "r²SCAN+rVV10_structure_of_the_wurtzite_phase": {"cell_A": [[9.652, 0.0, 0.0], [0.0, 11.146, 0.0], [0.0, 0.0, 9.912]], "fractional_positions": {"Al": "0.9956 0.0027 0.0002; 0.1667 0.2450 0.0036; 0.0036 0.1623 0.2519; 0.9949 0.0028 0.5040; 0.1646 0.2493 0.5045; 0.9995 0.1681 0.7508; 0.1632 0.4126 0.7468; 0.9933 0.6699 0.2554; 0.1642 0.9245 0.2516; 0.9979 0.4981 0.5087; 0.9934 0.6675 0.7449; 0.1645 0.9214 0.7490; 0.3301 0.1647 0.2544; 0.5023 0.4101 0.2538; 0.5025 0.2463 0.5060; 0.3352 0.4989 0.0043; 0.5045 0.7498 0.9943; 0.5038 0.9247 0.2557; 0.5095 0.7557 0.5042; 0.5018 0.9133 0.7520; 0.8348 0.2452 0.9971; 0.6659 0.1619 0.2538; 0.6682 0.9994 0.5029; 0.8334 0.2445 0.5035; 0.6674 0.1654 0.7477; 0.8312 0.4141 0.7480; 0.6627 0.4986 0.9960; 0.8316 0.9231 0.2548; 0.6699 0.4997 0.5052; 0.8311 0.7552 0.5045; 0.6696 0.6668 0.7525; 0.8351 0.9216 0.7533", "Mg": "0.1665 0.4106 0.2477; 0.3386 0.9978 0.9951; 0.3374 0.0011 0.4985; 0.3341 0.1628 0.7432; 0.5038 0.4151 0.7444; 0.3365 0.6718 0.7490; 0.6678 0.9986 0.9961; 0.8280 0.7570 0.9934", "Ti": "0.9993 0.4988 0.9915; 0.1629 0.7533 0.9983; 0.1616 0.7536 0.4994; 0.4995 0.2512 0.9960; 0.3365 0.6687 0.2391; 0.3305 0.4962 0.4991; 0.8345 0.4122 0.2473; 0.6707 0.6678 0.2464", "N": "0.9980 0.0001 0.1945; 0.1641 0.2375 0.1919; 0.9984 0.1665 0.4431; 0.1595 0.4190 0.4535; 0.0005 0.0045 0.6929; 0.1526 0.2549 0.6927; 0.0009 0.1691 0.9443; 0.1696 0.4160 0.9481; 0.9898 0.5092 0.1875; 0.1583 0.7520 0.1993; 0.9932 0.6624 0.4470; 0.1485 0.9117 0.4413; 0.9969 0.5002 0.7011; 0.1509 0.7551 0.6890; 0.0059 0.6608 0.9376; 0.1539 0.9120 0.9438; 0.3332 0.9978 0.2120; 0.5021 0.2483 0.1979; 0.3323 0.1831 0.4439; 0.5077 0.4166 0.4455; 0.3326 0.9830 0.7038; 0.5131 0.2440 0.6898; 0.3338 0.1784 0.9533; 0.4972 0.4211 0.9565; 0.3464 0.5032 0.1997; 0.5044 0.7538 0.1948; 0.3384 0.6713 0.4391; 0.5158 0.9104 0.4421; 0.3199 0.4968 0.6842; 0.5157 0.7499 0.6891; 0.3318 0.6658 0.9675; 0.5038 0.9020 0.9390; 0.6685 0.0017 0.2049; 0.8346 0.2468 0.1930; 0.6697 0.1668 0.4438; 0.8354 0.4147 0.4420; 0.6700 0.0005 0.6944; 0.8348 0.2507 0.6941; 0.6699 0.1782 0.9401; 0.8299 0.4139 0.9461; 0.6668 0.4947 0.1945; 0.8333 0.7540 0.2070; 0.6706 0.6640 0.4401; 0.8350 0.9175 0.4474; 0.6823 0.5067 0.6910; 0.8332 0.7523 0.6959; 0.6579 0.6568 0.9458; 0.8457 0.9250 0.9373"}}, "run_times": ["one phase's search with PET-MAD, and its r²SCAN+rVV10 relaxations in our DFT code, 2 runs (96 atoms): 108 to 246 s each on 8 vCPUs (AMD EPYC).", "one phase's r²SCAN+rVV10 relaxations in our DFT code as a clamped film, with starts and steps from PET-MAD (96 atoms): 134 s on 8 vCPUs (Intel Xeon).", "one route's r²SCAN+rVV10 relaxations and elastic bands in our DFT code, with starts and steps from PET-MAD (96 atoms): 664 s on 8 vCPUs (AMD EPYC 9755).", "r²SCAN+rVV10 single points in our DFT code, with a search for lower electronic states and Bader charges (96 atoms): 717 s on 8 vCPUs (AMD EPYC 9755).", "the phases, bands and saddle relaxed again in r²SCAN, in our DFT code, with steps from PET-MAD (96 atoms): 392 s on 8 vCPUs (AMD EPYC 9755).", "r²SCAN single points in our DFT code, with a search for lower electronic states (96 atoms): 692 s on 8 vCPUs (Intel Xeon 6975P-C).", "the phases, bands and saddle relaxed again in PBEsol, in our DFT code, with steps from PET-MAD (96 atoms): 326 s on 8 vCPUs (AMD EPYC 9755).", "PBEsol single points in our DFT code, with a search for lower electronic states (96 atoms): 238 s on 8 vCPUs (AMD EPYC 9755).", "the phases, bands and saddle relaxed again in LDA, in our DFT code, with steps from PET-MAD (96 atoms): 351 s on 8 vCPUs (AMD EPYC 9755).", "LDA single points in our DFT code, with a search for lower electronic states (96 atoms): 255 s on 8 vCPUs (AMD EPYC 9755).", "HSE06 single points in our DFT code, with a search for lower electronic states (96 atoms): 59 s on one H100."]}